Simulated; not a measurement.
{"formula": "Gd5Au2Sb", "space_group": "I4/mcm", "property": "Mössbauer parameters", "of": {"nucleus": "155Gd"}, "method": {"name": "r²SCAN", "program": "dft", "known_error": "In our tests its isomer shifts missed 17 measured ones by 0.02 mm/s on average, of a range of 0.7."}, "notes": ["The parameters are for atoms at rest. Velocities are for the γ ray of 86.5 keV. The coupling is eQVzz, for the ground level's tabulated quadrupole moment Q of +1270 mb (Stone, IAEA, INDC(NDS)-0833, 2021). A site's number counts its element's sites in the structure's order.", "The isomer shift is against a source in SmPd₃, from the density at the nucleus by a straight line that is fitted to the measured shifts of 17 sites. Thirteen of those sites are in closely related silicides, and none is in an oxide. In our tests on three metals, Vzz was 0.4 to 1.6 times the measured one.", "Spin–orbit coupling is left out, which can move the gradients at and beside Gd, Au and Sb. In our tests it moved some heavy elements' by next to nothing, and Bi's in Bi₂Se₃ by over half.", "The gradients are those of the magnetic state, whose order, uneven filling of the orbitals or slight distortion can give a site a gradient or an asymmetry that the structure's symmetry forbids.", "The remaining notes are on the crystal's structure and ground state.", "r²SCAN can choose the wrong magnetic order in a metal."], "values": {"sites": {"Gd1": {"isomer_shift_mm_per_s": 0.17, "quadrupole_coupling_mm_per_s": 7.39, "Vzz_1e21_V_per_m2": 16.8, "asymmetry": 0, "Vzz_axis": "along c"}, "Gd2": {"isomer_shift_mm_per_s": 0.32, "quadrupole_coupling_mm_per_s": -2.36, "Vzz_1e21_V_per_m2": -5.37, "asymmetry": 0.37, "Vzz_axis": "at 75° to its shortest bond (to Au)"}}, "mean_isomer_shift_mm_per_s": 0.29}, "structure": {"cell": {"a": 7.901, "c": 13.987}, "sites": [["Gd", "4c", 0, 0, 0], ["Gd", "16l", 0.1624, 0.6624, 0.1447], ["Au", "8h", 0.3691, 0.8691, 0], ["Sb", "4a", 0, 0, 0.25]], "relaxed_in": "r²SCAN", "starting_structure": "a calculated one from the Open Quantum Materials Database"}, "ground_state": {"method": "r²SCAN", "program": "dft", "energy_above_hull_meV_per_atom": 12, "magnetic_order": "ferromagnetic"}, "notes_on_the_results": {"notes": ["No hyperfine field is given, since in our tests at Eu and Gd its contact part was 3 to 8 times the whole measured field."]}, "run_times": {"this_property": ["r²SCAN single point with electric field gradients, 2 runs (16 atoms, spin-polarised): 94 s (200 k-points) and 2.9 min (432 k-points) on 16 vCPUs (AMD EPYC)."]}}